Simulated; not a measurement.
{"formula": "RbScGa2Cl6", "space_group": "R3", "property": "band gap", "method": {"name": "HSE06, without phonons or spin–orbit coupling, but for the values that name the coupling", "program": "dft", "known_error": "In our tests on 31 oxides and halides of Zn, Cd, Ga, In, Ge, Sn or Sb, HSE06's gap was nearly always narrower than the measured one, by 0.55 eV on average."}, "notes": ["HSE06's band edges were sought on its k-mesh, at points where the ground state's bands lie at or near their edges, and where its own levels pointed to a narrower gap. So a place that symmetry doesn't fix is usually taken from those bands, and is only rough.", "Coordinates of k are in the reciprocal axes of the conventional cell."], "values": {"band_gap_eV": 3.94, "gap_type": "indirect, but nearly direct", "valence_top_at": "Γ", "conduction_bottom_at": "zone-boundary point k = (0.5, 0, 0.5)", "least_direct_gap_eV": 3.97, "least_direct_gap_at": "near k = (0, 0, 0.17)", "band_gap_with_spin_orbit_eV": 3.94}, "structure": {"cell": {"a": 7.464, "c": 18.287}, "sites": [["Rb", "3a", 0, 0, 0], ["Sc", "3a", 0, 0, 0.4822], ["Ga", "3a", 0, 0, 0.2774], ["Ga", "3a", 0, 0, 0.7913], ["Cl", "9b", 0.0304, 0.2928, 0.5541], ["Cl", "9b", 0.0286, 0.7528, 0.3937]], "relaxed_in": "r²SCAN+rVV10", "starting_structure": "a calculated one from the Alexandria database"}, "ground_state": {"method": "r²SCAN+rVV10", "program": "dft", "energy_above_hull_meV_per_atom": 143, "band_gap_eV": 3.11, "magnetic_order": "none"}, "notes_on_the_results": {"notes": ["Spin–orbit coupling doesn't change the gap in r²SCAN on this structure, and so is taken not to change HSE06's."]}, "run_times": {"this_property": ["HSE06 single point with band energies (10 atoms, 16 k-points, bands at 3 k-points): 28 s on 16 vCPUs (Intel Xeon).", "r²SCAN single point, 2 runs (10 atoms): 10 s (3×3×3 k-mesh) and 19 s (5×5×5 k-mesh) on 4 vCPUs (Intel Xeon).", "r²SCAN single point with band energies, 2 runs (10 atoms, 3×3×3 k-mesh): 14 s (bands at 10 k-points) and 31 s (bands at 41 k-points) on 4 vCPUs (Intel Xeon).", "r²SCAN+SOC single point with band energies (10 atoms, 3×3×3 k-mesh, with a search for the band edges over many further k-points): 27 s on 16 vCPUs (Intel Xeon).", "Together these used 20 vCPU-minutes.", "Of these, the runs added for a study of the band edges with spin–orbit coupling (methods run: r²SCAN, r²SCAN+SOC) used 12 vCPU-minutes.", "A calculation may also rest on runs that weren't added for it."]}}